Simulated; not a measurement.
{"formula": "Sr3Sn2", "space_group": "P4_32_12", "property": "electric field gradients and quadrupole couplings", "method": {"name": "r²SCAN", "program": "dft", "known_error": "In our tests on 74 crystals, 83 quadrupole couplings of various elements lay typically 10% from the measured ones, and within 25% four times in five, though small ones can be far off."}, "notes": ["The gradients are for atoms at rest. Vzz is the tensor's principal value of largest size. A coupling is the size of eQVzz/h, for the isotope's tabulated quadrupole moment Q (Stone, IAEA, INDC(NDS)-0833, 2021). A site's number counts its element's sites in the structure's order.", "Spin–orbit coupling is left out, which can move the gradients at and beside Sn. In our tests it moved some heavy elements' by next to nothing, and Bi's in Bi₂Se₃ by over half."], "caution": "Some of these results are doubtful; see the notes after them.", "structure": {"cell": {"a": 6.43, "c": 17.091}, "sites": [["Sr", "4a", 0.1727, 0.1727, 0], ["Sr", "8b", 0.0903, 0.3449, 0.3879], ["Sn", "8b", 0.0915, 0.179, 0.7995]], "relaxed_in": "r²SCAN", "starting_structure": "a guess, made by putting other elements into another crystal's structure, and relaxing or resizing it with learned potentials"}, "values": {"sites": {"Sr1": {"Vzz_1e21_V_per_m2": -5.44, "asymmetry": 0.47, "Vzz_axis": "at 27° to its shortest bond (to Sn)", "isotope": "87Sr", "quadrupole_coupling_size_MHz": 40.1, "highest_NQR_line_MHz": 6.57}, "Sr2": {"Vzz_1e21_V_per_m2": 4.53, "asymmetry": 0.91, "Vzz_axis": "at 79° to its shortest bond (to Sn)", "isotope": "87Sr", "quadrupole_coupling_size_MHz": 33.4, "highest_NQR_line_MHz": 5.18}, "Sn": {"Vzz_1e21_V_per_m2": 16.2, "asymmetry": 0.22}}}, "ground_state": {"method": "r²SCAN", "program": "dft", "energy_above_hull_meV_per_atom": 28, "magnetic_order": "none"}, "notes_on_the_results": {"notes": ["Where the asymmetry is near 1, Vzz's sign and axis say little.", "The remaining notes are on the crystal's structure and ground state.", "At its size, the gap in r²SCAN is typically 20 to 40% too narrow, by our tests, and can be under half the real one."]}, "run_times": {"this_property": ["r²SCAN single point with electric field gradients (20 atoms, 64 k-points): 89 s on 4 vCPUs (Intel Xeon)."]}}